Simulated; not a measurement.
{"formula": "Ba2YRuO6", "space_group": "Fm-3m", "property": "magnetic ordering temperature, exchange couplings and magnons", "method": {"name": "r²SCAN linear response, with a classical Monte Carlo", "program": "The DFT code and UppASD 6.0.2", "known_error": "On insulators it came within a fifth of the measured ordering temperature for 10 of 16 in our first test, but within a quarter for only 3 of 11 in a second, where it gave 0.5 to 5 times the measured one."}, "notes": ["These values belong to the calculated collinear order, which may well not be the real one, and another order would have others.", "The spins are turned slightly, with all the electrons free to relax, and the energy is mapped on E = −Σ J e·e over pairs of unit vectors, so a positive J favours parallel spins.", "The response is on a k-mesh of 108 points, with 212 empty bands and a smearing of 0.05 eV.", "The model leaves out anisotropy, which can hold a collinear order against a small gain.", "The Curie–Weiss temperature is much rougher than an ordering temperature, and can have the wrong sign where couplings compete.", "A coupling's neighbours are the number of such pairs that an atom of its first site has, on average.", "With the same couplings, quantum spins S would have mean-field and Curie–Weiss temperatures (S + 1)/S times as large as these classical ones.", "The remaining notes are on the crystal's structure and ground state.", "r²SCAN can choose the wrong magnetic order, or give one to a crystal that really has none."], "caution": "Some of these results are doubtful; see the notes after them.", "values": {"neel_temperature_K": null, "mean_field_temperature_K": null, "curie_weiss_temperature_K": -265, "model_keeps_the_order": false, "magnon_bandwidth_meV": null, "mean_spins_with_what_they_induce_μB": {"Ru": 2.89}, "chief_couplings": [{"pair": "Ru–Ru", "distance_Å": 5.9, "neighbours": 4, "spins": "parallel", "J_meV": -7.2}, {"pair": "Ru–Ru", "distance_Å": 5.9, "neighbours": 8, "spins": "opposed", "J_meV": -5.14}, {"pair": "Ru–Ru", "distance_Å": 8.35, "neighbours": 4, "spins": "parallel", "J_meV": 0.33}, {"pair": "Ru–Ru", "distance_Å": 8.35, "neighbours": 2, "spins": "parallel", "J_meV": 0.24}, {"pair": "Ru–Ru", "distance_Å": 10.23, "neighbours": 24, "spins": "67% opposed", "J_meV": -0.03}]}, "measured": ["The measured magnetic order is antiferromagnetic, in a type I fcc pattern, by neutron diffraction, at low temperature (quoted by Thompson et al., Physical Review B, 2016).", "The measured Néel temperature is 36 K (quoted by Thompson et al., Physical Review B, 2016).", "The measured Weiss temperature is −571 K (quoted by Nilsen et al., Physical Review B, 2015).", "A real order can be non-collinear, or repeat over a longer distance than any of the few arrangements that are calculated.", "A measured Weiss temperature is the intercept of a fit, and depends on the range that is fitted and on the crystal field as well as on the exchange.", "Measured: Curie-Weiss temperature -571 K (double perovskite).", "Measured: Curie-Weiss temperature -571 K."], "structure": {"cell": {"a": 8.349}, "sites": [["Ba", "8c", 0.25, 0.25, 0.25], ["Y", "4a", 0, 0, 0], ["Ru", "4b", 0.5, 0.5, 0.5], ["O", "24e", 0.2658, 0, 0]], "relaxed_in": "r²SCAN", "starting_structure": "a guess, made by putting other elements into a known structure and scaling its cell"}, "ground_state": {"method": "r²SCAN", "program": "dft", "energy_above_hull_meV_per_atom": 0, "magnetic_order": "antiferromagnetic"}, "notes_on_the_results": {"notes": ["In this calculation it is an insulator. The moment on O (0.11 μB) counts as induced, and not as a spin.", "All of one atom's couplings add up to: Ru +14.4 meV. In such a sum each counts as positive where it favours this order. The model fades them out between 7 and 14 Å, and each sum is of the faded ones, though the chief couplings are given whole. In the model, parallel spins lie 41 meV per spin above this order, with the structure held.", "Cooled in UppASD, the model ends in another collinear order, 8.1 meV per spin below this order. That gain is 53.2% of the cooled state's energy. In that state the Ru–Ru pairs at 5.90 Å that are parallel in this order have a mean cosine of −1.00, and the Ru–Ru pairs at 5.90 Å that are opposed in this order have a mean cosine of 0.00.", "In a classical Monte Carlo (UppASD) the cooled state orders at 60 K, against 119 K in mean field. Since that state isn't the collinear order that was calculated, neither of its temperatures is given as a value. Couplings from small turns may not hold so far from the calculated order, so they suggest only that turning some spins would lower it.", "In our tests this response put near neighbours' couplings up to about 4 meV too far in favour of the order that it started from. With couplings as weak as these, that can decide whether the order is stable, and raise its temperature and its magnons' energies and speeds.", "The remaining notes are on the crystal's structure and ground state.", "The crystal's relaxation began in space group P2_1/c with 20 atoms in the primitive cell, and ended within 0.03 Å of the higher symmetry of space group Fm-3m.", "Without a U, the gap in r²SCAN of a compound with moments on an open d shell can be several times too narrow.", "The ground state leaves out spin–orbit coupling, which is strong on Ru, and can change or remove the moments, and with them the order and any gap."]}, "run_times": {"this_property": ["r²SCAN single point (20 atoms, 64 k-points, spin-polarised, light settings): 13 s on 4 vCPUs (AMD EPYC).", "r²SCAN single point with exchange couplings (20 atoms, 108 k-points, spin-polarised): 4.1 min on 16 vCPUs (Intel Xeon).", "UppASD, classical Heisenberg Monte Carlo temperature scan with the model's ground state (2 spins and 78 couplings per cell, supercells of some thousands of spins): 32 s on 16 vCPUs (AMD EPYC).", "Together these used 76 vCPU-minutes."]}}